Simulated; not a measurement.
{"title": "Selective deposition: the packing of a layer of phenol on amorphous Al₂O₃ with 7.2 OH per nm²", "series": [{"series": "Selective deposition: a layer of phenol on each surface", "what_changes": "the surface"}, {"series": "Selective deposition: a layer of each inhibitor on amorphous Al₂O₃ with 7.2 OH per nm²", "what_changes": "the inhibitor"}], "layer": "a layer of C₆H₅O from phenol, held by O–Al bonds, in place of some of the face's OH", "equation": "phenol + OH* → C₆H₅O* + H₂O", "notation": "A star marks what is bound to the surface.", "method": {"slab": "The slab was cut from a glass that the learned potential PET-MAD-S 1.6 quenched from the melt, and that r²SCAN+rVV10 relaxed to zero stress. Its lower part is held, and carries three split water molecules. That potential placed the water, and annealed the slab, and r²SCAN+rVV10 then chose among several forms. For this record DFT relaxed all but the 52 held atoms of the slab's 111 (Al₃₆H₁₄O₆₁), in a periodic cell of 10.36 by 10.70 Å at 90° (1.11 nm²) that is 30 Å high.", "dft": "Plane-wave PAW DFT, with a cutoff of 540 eV (around which the plane waves fade out), the Γ point alone, Gaussian smearing of 0.01 eV and a dipole correction. Each gas is one molecule in a box, at the same cutoff. Structures were converged on r²SCAN+rVV10's own forces, nearly always to 0.04 eV/Å, and to 0.1 unless a doubt says otherwise, by our optimiser, in which a learned potential only chooses the next point. Each energy is then a single point with a search for lower electronic states, magnetic ones included. The values in HSE06-D3(BJ), optB88-vdW, rev-vdW-DF2 and ωB97M-V are such single points on r²SCAN+rVV10's structures, and not those methods' own minima or saddles.", "form": "Its form is the product of a first reaction on the clean face: condensation of its O–H with the face's O–H group. Our rule on r²SCAN+rVV10's rates picked it as the likeliest to last, of the forms that were calculated.", "search": "Molecules were added one at a time, from 405 starts in all, which the potential PET-MAD (PET-MAD-S 1.6, learned from r²SCAN without spin), with D3(BJ) added, relaxed and ranked. In that search each took the lowest site that was left, and the earlier ones kept theirs, though DFT may have preferred other sites at each coverage. The best were also annealed from 450 K with a second learned potential. At each listed coverage DFT took a few steps from the best few of each search, and relaxed the lowest. A lower packing may exist."}, "known_errors": ["This method's transition states missed our check against measurements: r²SCAN+rVV10 put 18 of 19, mostly of small molecules on silicon and metals, lower against the gas than experiments do, and was off by 0.38 eV on average (76% of their mean size, or 3.7 decades in a rate at 250 °C), and rev-vdW-DF2 by 0.30 eV (59%). A second check judged r²SCAN+rVV10's mean errors by pass marks that we fixed beforehand. Its measurements are mostly of small molecules, and its desorptions mostly of weakly bound ones, near 200 K. The 55 free-energy barriers to desorption from metals were 22% off, mostly too high, which passes, but is no better than guessing one value for all (rev-vdW-DF2 was 30% off, mostly too low, and misses). Without Au and Ag r²SCAN+rVV10's error is 32%, which would miss. The 31 on bare oxides and graphite were 18% off, which passes (rev-vdW-DF2 was 29% off, and misses). The 20 prefactors of desorption were 1.5 decades off, mostly too high, which only just passes, but is no better than guessing one value for all. The 16 free-energy barriers to a first reaction on metals were 26% off, mostly too low, which misses (rev-vdW-DF2 was 26% off, mostly too low, and misses). The 14 free-energy barriers to a layer's decomposition on metals were 51% off, mostly too high, which misses, and is no better than guessing one value for all (rev-vdW-DF2 was 50% off, and misses). The worst was four times too high, in a perfect layer that left its fragments no free site, and 3 more layers gave no value. The 10 chances that a precursor reacts at a collision were 4.2 decades off, too high in 8, which misses, and is no better than guessing one value for all (rev-vdW-DF2 was 4.0 decades off, too high in 8, and misses). About half of those references are our estimates from the dose that saturates a face, whereas the calculation is for its best site. The 12 chances that H₂ or CH₄ reacts at a collision with a metal were 1.6 decades off, too high in 12, which passes (rev-vdW-DF2 was 1.0 decades off, too high in 10, and passes). The 43 full layers' densities were 27% off, which misses. On metals the outcome was right for 42 of 43 molecules that react on heating, and 18 of 27 that leave whole, which misses. Another 5 of its slowest cases hadn't ended. No rate was checked for a precursor of Mo, Ru or Hf, on a native oxide, or for any precursor on a layer.", "Of 30 random early layers that were searched again, twice as hard and from another seed, 28 (nine on conductors) were compared in r²SCAN+rVV10, as the other two had since been given another form. The full layer's count changed in 10 (36%), by one molecule in seven and by two in three, so its density is rough. At the same coverage the mean energy of adding moved by 0.05 eV on average (4% of its mean size), either way. The first molecule's moved by over 0.1 eV in five, and by 0.69 eV (32%) at most.", "This is one patch of 1.1 nm² of one glass, whose sites differ from each other and from other patches'.", "Every molecule takes one form, that of the first on the clean face, and counts only if it lies about as close to the face as that. Later reactions, such as further bonds to the face or cross-links, are left out, as are the barriers to adding each molecule. The cell holds a whole number of molecules, so the density comes in steps of 0.90 per nm². A real layer has disorder and gaps that so small a cell can't show.", "Energies are electronic ones, extrapolated to no smearing, with no zero-point, thermal or entropy terms and no spin–orbit coupling. They hold for this slab and coverage, and the slab's size wasn't varied for this case.", "These are calculated steps on ideal slabs, and no forecast of whether or where a film grows, even where the methods agree. A rule that we built on such steps called 22 of 50 published cases of selective deposition rightly (44%), where always saying “no selectivity” gets 25.", "The Al₂O₃ slab isn't in its lowest form. The values here count from the slab as it was prepared, unless they say otherwise."], "coverages": {"about": "An energy of adding is the equation's, for each molecule that was added since the row before, and is negative where that is favourable. Heights are those of each molecule's top atom above the clean face's four highest heavy atoms. The hidden share and the widest opening (a circle's diameter) are of the molecules' van der Waals spheres, seen from straight above. The spacing is the mean distance to the nearest molecule's foot. Charges are Bader's, for each molecule's largest fragment. All but the energies are r²SCAN+rVV10's.", "in_order": [{"molecules": 0, "per_nm2": 0.0, "protons_on_the_face": {"O–H": 8}, "dipole_e_Å": -0.24, "levels_from_the_vacuum_eV": {"highest_filled": -6.73, "lowest_empty": -2.13}}, {"molecules": 1, "per_nm2": 0.9, "energy_of_adding_eV": {"r²SCAN+rVV10": -0.56, "rev-vdW-DF2": -0.46, "optB88-vdW": -0.63, "HSE06-D3(BJ)": -0.72, "ωB97M-V": -0.66}, "bonds_to_the_face": {"O–Al": {"for_each_molecule": 1.0, "mean_Å": 1.75}}, "heights_Å": [1.5], "spacing_Å": 10.4, "hidden_share": 0.33, "widest_opening_Å": 7.6, "charge_e": -0.87, "protons_on_the_face": {"O–H": 7}, "dipole_e_Å": -0.39, "levels_from_the_vacuum_eV": {"highest_filled": -5.61, "lowest_empty": -2.36}}, {"molecules": 2, "per_nm2": 1.8, "bonds_to_the_face": {"O–Al": {"for_each_molecule": 1.0, "mean_Å": 1.78}}, "hydrogen_bonds": {"the face's O–H to its O": {"for_each_molecule": 1.0, "mean_Å": 2.19}}, "heights_Å": [1.4, 3.1], "spacing_Å": 5.7, "hidden_share": 0.62, "widest_opening_Å": 3.6, "charge_e": -0.86, "protons_on_the_face": {"O–H": 6}, "dipole_e_Å": -0.5, "levels_from_the_vacuum_eV": {"highest_filled": -5.64, "lowest_empty": -2.54}}, {"molecules": 3, "per_nm2": 2.7, "bonds_to_the_face": {"O–Al": {"for_each_molecule": 1.3, "mean_Å": 1.85}}, "hydrogen_bonds": {"the face's O–H to its O": {"for_each_molecule": 0.7, "mean_Å": 2.11}}, "heights_Å": [1.5, 4.2, 4.4], "spacing_Å": 3.6, "hidden_share": 0.73, "widest_opening_Å": 3.8, "charge_e": -0.86, "protons_on_the_face": {"O–H": 5}, "dipole_e_Å": -0.37, "levels_from_the_vacuum_eV": {"highest_filled": -5.49, "lowest_empty": -2.32}}, {"molecules": 4, "per_nm2": 3.6, "is": "the full layer", "bonds_to_the_face": {"O–Al": {"for_each_molecule": 1.2, "mean_Å": 1.83}}, "hydrogen_bonds": {"the face's O–H to its O": {"for_each_molecule": 0.8, "mean_Å": 1.99}}, "heights_Å": [1.5, 4.2, 4.4, 4.9], "spacing_Å": 3.3, "hidden_share": 0.92, "widest_opening_Å": 1.3, "charge_e": -0.85, "protons_on_the_face": {"O–H": 4}, "dipole_e_Å": -0.47, "levels_from_the_vacuum_eV": {"highest_filled": -5.43, "lowest_empty": -2.48}}, {"molecules": 5, "per_nm2": 4.5, "is": "one more than the full layer", "bonds_to_the_face": {"O–Al": {"for_each_molecule": 1.4, "mean_Å": 1.82}}, "hydrogen_bonds": {"the face's O–H to its O": {"for_each_molecule": 0.2, "mean_Å": 1.95}}, "heights_Å": [3.1, 4.3, 4.4, 4.5, 5.5], "spacing_Å": 3.3, "hidden_share": 0.97, "widest_opening_Å": 0.7, "charge_e": -0.86, "protons_on_the_face": {"O–H": 3}, "dipole_e_Å": -0.53, "levels_from_the_vacuum_eV": {"highest_filled": -5.12, "lowest_empty": -2.57}}]}, "full_layer": {"criterion": "By our own criterion the layer is full once further molecules would each gain over 0.7 eV less than the first, on average. That is, roughly and within bounds of our own, how much more weakly a molecule could bind and still be taken up and stay at 200 °C.", "molecules": 4, "per_nm2": 3.6, "count_by_each_method_among_the_listed_coverages": {"r²SCAN+rVV10": 4, "rev-vdW-DF2": 4, "optB88-vdW": 4, "HSE06-D3(BJ)": 4, "ωB97M-V": 4}}, "values": [{"quantity": "the energy of adding the first molecule", "eV": {"r²SCAN+rVV10": -0.56, "rev-vdW-DF2": -0.46, "optB88-vdW": -0.63, "HSE06-D3(BJ)": -0.72, "ωB97M-V": -0.66}, "agreement": "The slab's 5 methods with dispersion agree on the sign, and span 0.26 eV, or 46% of r²SCAN+rVV10's value."}, {"quantity": "the mean energy of adding a molecule, up to the full layer", "eV": {"r²SCAN+rVV10": -0.4, "rev-vdW-DF2": -0.35, "optB88-vdW": -0.51, "HSE06-D3(BJ)": -0.52, "ωB97M-V": -0.5}, "agreement": "The slab's 5 methods with dispersion agree on the sign, and span 0.17 eV, or 43% of r²SCAN+rVV10's value."}], "structure": {"about": "The full layer as r²SCAN+rVV10 relaxed it, in Å, without the hydrogens on carbon. The vacuum lies along +z.", "cell_in_the_plane": [[10.36, 0.0], [-0.07, 10.7]], "molecules": ["O 10.21 2.53 17.16; C 11.29 3.26 17.44; C 12.54 2.64 17.57; C 13.67 3.39 17.88; C 13.58 4.77 18.05; C 12.34 5.39 17.91; C 11.21 4.65 17.60", "O 2.79 8.66 16.72; C 3.57 8.50 17.79; C 3.01 8.68 19.06; C 3.76 8.46 20.20; C 5.10 8.08 20.11; C 5.67 7.93 18.85; C 4.92 8.14 17.70", "O 7.63 12.27 16.45; C 6.95 12.54 17.61; C 6.18 11.55 18.20; C 5.56 11.78 19.42; C 5.71 13.01 20.05; C 6.46 14.01 19.45; C 7.08 13.78 18.23", "O 8.50 9.37 16.87; C 9.09 9.35 18.10; C 9.51 10.53 18.73; C 10.05 10.48 20.01; C 10.19 9.27 20.68; C 9.81 8.09 20.04; C 9.27 8.13 18.76"], "atoms_of_the_face_that_they_are_bonded_to": "Al 2.84 8.39 14.93; Al 9.26 2.52 15.69; Al 8.08 10.63 15.73"}, "run_times": ["search for a layer's packing with the learned potential PET-MAD and D3(BJ), 7 runs (123 to 195 atoms): 521 to 784 s each on 32 vCPUs (AMD EPYC).", "r²SCAN+rVV10 relaxation, with the learned potential PET-MAD choosing the steps, 3 runs (111 to 141 atoms): 24 to 237 s each on 16 vCPUs (AMD EPYC, Intel Xeon).", "r²SCAN+rVV10 single point, with a search for lower electronic states, 8 runs (111 to 161 atoms): 38 to 276 s each on 16 vCPUs (AMD EPYC, Intel Xeon).", "anneals by molecular dynamics, and relaxations with a learned potential, and not DFT, 5 runs (121 to 161 atoms): 125 to 174 s each on one shared H100.", "r²SCAN+rVV10 start of a relaxation, with the learned potential PET-MAD choosing the steps, 25 runs (121 to 161 atoms): 28 to 147 s each on 16 vCPUs (AMD EPYC, Intel Xeon).", "r²SCAN+rVV10 relaxation of a molecule in the DFT code, with the learned potential PET-MAD choosing the steps, 2 runs (3 to 13 atoms): 43 to 48 s each on 8 vCPUs (AMD EPYC, Intel Xeon).", "r²SCAN+rVV10 single point of a molecule in the DFT code, with a search for lower electronic states, 2 runs (3 to 13 atoms): 46 to 70 s each on 8 vCPUs (AMD EPYC, Intel Xeon).", "search for a layer's weakest molecule with the learned potential PET-MAD and D3(BJ) (159 atoms): 94 s on 16 vCPUs (AMD EPYC).", "rev-vdW-DF2 single point, with a search for lower electronic states, 7 runs (111 to 161 atoms): 30 to 139 s each on 16 vCPUs (AMD EPYC, Intel Xeon).", "optB88-vdW single point, with a search for lower electronic states, 7 runs (111 to 161 atoms): 28 to 138 s each on 16 vCPUs (AMD EPYC, Intel Xeon).", "HSE06-D3(BJ) single point, with a search for lower electronic states (111 atoms): 16 s on one H200.", "ωB97M-V single point, with a search for lower electronic states (111 atoms): 22 s on one H200.", "HSE06-D3(BJ) single point, with a search for lower electronic states, 6 runs (121 to 161 atoms): 223 to 1,163 s each on 16 vCPUs (Intel Xeon).", "ωB97M-V single point, with a search for lower electronic states, 6 runs (121 to 161 atoms): 434 to 859 s each on 16 vCPUs (AMD EPYC).", "rev-vdW-DF2 single point of a molecule in the DFT code, with a search for lower electronic states, 2 runs (3 to 13 atoms): 20 to 36 s each on 8 vCPUs (AMD EPYC, Intel Xeon).", "optB88-vdW single point of a molecule in the DFT code, with a search for lower electronic states, 2 runs (3 to 13 atoms): 20 to 33 s each on 8 vCPUs (AMD EPYC, Intel Xeon).", "HSE06-D3(BJ) single point of a molecule in the DFT code, with a search for lower electronic states, 2 runs (3 to 13 atoms): 17 to 59 s each on 8 vCPUs (Intel Xeon).", "ωB97M-V single point of a molecule in the DFT code, with a search for lower electronic states, 2 runs (3 to 13 atoms): 117 to 156 s each on 8 vCPUs (Intel Xeon)."]}